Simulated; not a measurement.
{"formula": "Pd4Pt5Zn2", "space_group": "C2/m", "property": "optical response and colour of a metal", "method": {"name": "r²SCAN", "program": "dft", "known_error": "In our tests on 21 metals, its reflectance near 633 nm missed the measured one by 4 percentage points in the median, but by 19 to 28 in copper, TiN and AuAl₂, and in an earlier test by 38 in VN."}, "notes": ["The spectrum is that of independent particles, without local fields or spin–orbit coupling. The free electrons' damping isn't calculated, but taken as 0.1 eV. The transitions between bands are smeared by 0.1 eV, and their lifetimes, which would smooth peaks and dips, are left out.", "A reflectance is a flat surface's at normal incidence, and the colour is that of its mirror reflection in daylight. They and ε are means over polarisations. The film is free-standing and has that mean ε, and the sunlight is AM1.5G. The sphere is far smaller than the wavelength, and a value for a range is a mean over photon energy.", "The lowest plasmon is taken as the first energy at which ε₁ rises through zero with an ε₂ under 2, or under 5 if that zero is sharp."], "structure": {"cell": {"a": 9.15, "b": 2.779, "c": 12.785, "beta": 91.39}, "sites": [["Pd", "4i", 0.0958, 0, 0.6428], ["Pd", "4i", 0.2683, 0, 0.9075], ["Pt", "2a", 0, 0, 0], ["Pt", "4i", 0.1707, 0, 0.2686], ["Pt", "4i", 0.3653, 0, 0.547], ["Zn", "4i", 0.452, 0, 0.1787]], "relaxed_in": "r²SCAN", "starting_structure": "a calculated one from the Alexandria database"}, "values": {"unscreened_plasma_energy_of_free_electrons_eV": 4.26, "least_unscreened_plasma_energy_over_polarisations_eV": 3.19, "polarisation_of_plasmon_and_onset": "in the direction in which the crystal conducts best", "lowest_plasmon_eV": null, "interband_onset_eV": null, "reflectance_percent": {"450 nm": 62, "550 nm": 66, "633 nm": 70, "650 nm": 71}, "permittivity_at_633_nm": {"ε1": -14, "ε2": 21}, "interband_ε2": {"0.5 eV": 153, "0.75 eV": 84, "1 eV": 55, "1.25 eV": 37, "1.5 eV": 29, "2 eV": 20, "3 eV": 12, "5 eV": 5.0}, "plasmonic_quality_−ε1/ε2_at_633_nm": 0.7, "colour_CIELAB": {"L*": 85, "a*": 1, "b*": 4, "C*": 4}, "sunlight_absorbed_by_an_opaque_piece_percent": 28, "daylight_through_a_10_nm_film_percent": 22, "width_of_hyperbolic_range_eV": 0.0, "absorption_of_a_small_sphere_in_water_um2_per_um3": {"400 to 700 nm": 15, "700 to 1350 nm": 3.1}, "mean_interband_ε2_from_800_to_2500_nm": 64}, "ground_state": {"method": "r²SCAN", "program": "dft", "energy_above_hull_meV_per_atom": 42, "magnetic_order": "none"}, "notes_on_the_results": {"notes": ["The free electrons' plasma energy is 4.26 eV (5.6 along b, 3.5 at 42° from a and 3.2 at 43° from c). The plasmon is given for light polarised in the direction in which the crystal conducts best. That polarisation's ε₁ first rises through zero at 5.66 eV, but with an ε₂ of 4.4 that is too damped to count as a plasmon. With such a loss a zero counts only if its width is under a fifth of its energy, and this one's width is 4.10 eV. That polarisation has no plasmon up to 24 eV.", "For light polarised in the direction in which the crystal conducts best, the ε₂ of the transitions between bands is already over 1 at 0.3 eV, the lowest energy that is looked at, so no onset is given.", "At 633 nm, depending on the polarisation, the reflectance runs from 69 to 72%, a contrast of 4 points by the unrounded values.", "The absorption of a small sphere of it in water has no strong, clear peak between 0.5 and 5 eV, but rises to 95 μm² per μm³ by 5 eV. The sphere's plasmon needs ε₁ near −3.5 and a small ε₂.", "From 5.66 eV to 6.64 eV, ε₁ is negative for one polarisation and positive for another, and that is the widest of several such stretches. But to count as hyperbolic it has to be larger in size than ε₂ in both, and no such range is 0.05 eV wide. Within that stretch it comes nearest at 5.86 eV, where ε is −0.46 + 4.6i at 39° from c and 0.46 + 4.5i along b."]}, "run_times": {"this_property": ["r²SCAN single point with independent-particle optics (11 atoms, 384 k-points, 192-point k-mesh for the optics, 192 bands, k·p interpolation between the k-points): 82 s on 16 vCPUs (AMD EPYC)."]}}